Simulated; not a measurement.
{"formula": "ScTaCoRu", "space_group": "F-43m", "property": "magnetic ground state among collinear orders", "method": {"name": "r²SCAN", "program": "dft", "known_error": "On metals of V to Ni other than oxides and halides in our tests, it told rightly whether a magnet has a net moment or is an antiferromagnet in 82 of 96, made strong magnets' net moments 14% too large on average, and gave moments to 13 of 22 that have no magnetic order. Its competing phases and elements may have used any of our builds. Put on one zero, their energies agreed within 0.13 meV per atom in nine of ten, but about one magnetic run in fifty ended in another state."}, "notes": ["The moments are spins alone, and a site's is that within a sphere whose radius is about 0.4 of its atom's shortest bond.", "The values with spin–orbit coupling rest on a further run, with no atom moved and the spins started along c. All the others leave it out.", "The polarisation is averaged over about 0.1 eV.", "Moments that are too large can reverse the polarisation's sign, as they do in iron.", "r²SCAN puts the magnetic metals Cr, Fe and Co too low in energy beside many of their compounds, so one that has been made can seem unstable, most of all where that element is among its competing phases.", "In our tests r²SCAN made most magnetic metals' net moments too large, a few by over half. A weak moment can be several times too large, and even a large one may not be real."], "caution": "Some of these results are doubtful; see the notes after them.", "structure": {"cell": {"a": 6.275}, "sites": [["Sc", "4a", 0, 0, 0], ["Ta", "4b", 0.5, 0.5, 0.5], ["Co", "4c", 0.25, 0.25, 0.25], ["Ru", "4d", 0.75, 0.75, 0.75]], "relaxed_in": "r²SCAN", "starting_structure": "a calculated one from the Alexandria database"}, "values": {"magnetic_order": "ferromagnetic", "kind_of_order_is_decided_in_this_method": true, "net_moment_μB_per_formula_unit": 1.05, "magnetisation_T": 0.2, "site_moments_μB": {"Sc": -0.1, "Ta": -0.1, "Co": 1.42, "Ru": 0.14}, "spin_polarisation_at_fermi_level_percent": 78, "with_spin_orbit": {"sizes_of_spin_moments_μB": {"Co": 1.42}, "net_spin_moment_μB_per_formula_unit": 1.05}, "without_it_on_the_same_k_points": {"sizes_of_spin_moments_μB": {"Co": 1.42}, "net_spin_moment_μB_per_formula_unit": 1.05}, "list_of_orders": [{"order": "parallel spins", "energy_meV_per_magnetic_atom": 0}, {"order": "spins opposed in 2/3 of the Co–Co pairs at 4.44 Å and none at 6.27 Å", "energy_meV_per_magnetic_atom": 18.3}, {"order": "spins opposed in 1/3 of the Co–Co pairs at 4.44 Å and 1/3 at 6.27 Å", "energy_meV_per_magnetic_atom": 56}, {"order": "spins opposed in 2/3 of the Co–Co pairs at 4.44 Å and 1/3 at 6.27 Å", "energy_meV_per_magnetic_atom": 68}]}, "ground_state": {"method": "r²SCAN", "program": "dft", "energy_above_hull_meV_per_atom": 55}, "notes_on_the_results": {"notes": ["By their coarse meshes of k-points, the list's energies can be several meV off.", "This is the lowest state found from six collinear starts. The list's distances and energies, per Co, are from rougher runs with fewer k-points, on the structure relaxed from parallel spins. With the two compared states relaxed and with the full k-points, the best other state lies 18.6 meV per Co higher. The list leaves out further states, from +136 up."]}}